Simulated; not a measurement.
{"formula": "Fe5Si3", "space_group": "Im-3m", "property": "surface energy and work function", "of": {"face": "(1 0 0)", "terminations": ["FeSi3, with 4 Fe at 1.37 Å beneath it as cut", "4 Fe, with FeSi3 at 1.37 Å beneath it as cut"]}, "method": {"name": "r²SCAN on a slab", "program": "dft", "known_error": "In our r²SCAN tests on four faces of Fe and Ni, work functions were 0.25 to 1.0 eV too low, and Fe's mean surface energy matched measurement; other magnets' are untested."}, "notes": ["The slab was started in the crystal's magnetic order, and no other was tried at the face.", "The surface stress is rough: in our test on one face of a metal, it went from 0.8 to 1.9 N/m with the mesh and the thickness.", "The moments are sizes, for each element's outermost atoms, however deep those lie. Each is within a sphere whose radius is about 0.4 of its atom's shortest bond, so a change in that bond at the face changes the value by that alone.", "The cut breaks 46.4 Fe–Si (2.38 to 2.75 Å) and 26.5 Fe–Fe (2.38 to 2.75 Å) bonds per nm², for the two new faces together.", "The slab's two sides differ, so its energy and stress are their means, and any pair of numbers is in the order of the terminations.", "The slab is bare and stoichiometric. A learned potential (PET-OMat) chose its cut and starting positions, from which r²SCAN relaxed it, with its middle held. A reconstruction may have been missed, and no other thickness was tried.", "The remaining notes are on the crystal's structure and ground state.", "r²SCAN puts the magnetic metals Cr, Fe and Co too low in energy beside many of their compounds, so one that has been made can seem unstable, most of all where that element is among its competing phases.", "r²SCAN can give a metal moments that are too large, or that the real one lacks, and can choose the wrong order."], "caution": "Some of these results are doubtful; see the notes after them.", "structure": {"cell": {"a": 5.493}, "sites": [["Fe", "2a", 0, 0, 0], ["Fe", "8c", 0.25, 0.25, 0.25], ["Si", "6b", 0, 0.5, 0.5]], "relaxed_in": "r²SCAN", "starting_structure": "a calculated one from the Alexandria database", "slab": {"atoms": 32, "thickness_A": 11.0, "surface_cell": {"a": 5.49, "b": 5.49, "gamma": 90.0}}}, "values": {"mean_surface_energy_J_per_m2": 2.54, "work_function_eV": [4.43, 4.38], "mean_tensile_surface_stress_averaged_over_directions_N_per_m": 2.7, "outer_atoms_move_out_from_slab_middle_A": [{"Fe": 0.08, "Si": {"least": -0.15, "greatest": 0.01}}, {"Fe": 0.19}], "moment_within_spheres_of_topmost_atoms_μB": [{"Fe": 2.91}, {"Fe": 2.88}], "their_moment_within_spheres_in_the_crystal_μB": [{"Fe": 2.76}, {"Fe": 0.4}]}, "ground_state": {"method": "r²SCAN", "program": "dft", "energy_above_hull_meV_per_atom": 44, "magnetic_order": "ferromagnetic"}, "notes_on_the_results": {"notes": ["The final run leaves forces of up to 0.39 eV/Å, so the slab isn't fully relaxed.", "Another cut of this face gives 2.67 J/m².", "The remaining notes are on the crystal's structure and ground state.", "Another structure of this formula, a measured one (COD 9009219) in space group P6_3/mcm, lies 37 meV per atom below the crystal."]}, "run_times": {"this_property": ["The learned potential PET-OMat, first guess at the structure, which DFT may not use (8 atoms): 8 s on 4 vCPUs (AMD EPYC).", "The learned potential PET-OMat, screening and relaxations of candidate slabs, 3 runs (at most 96 atoms): from 25 s (1 face) to 62 s (7 faces) on 16 vCPUs, summing to 1.9 min.", "r²SCAN relaxation in a fixed cell, 5 runs (spin-polarised, cell with vacuum): from 60 s (24 atoms, 64 k-points, 6 steps) to 4.5 min (40 atoms, 40 k-points, 11 steps) on 16 vCPUs (AMD EPYC), summing to 13 min.", "r²SCAN single point, 6 runs (spin-polarised): from 62 s (32 atoms, 100 k-points, cell with vacuum) to 2.9 min (40 atoms, 84 k-points, cell with vacuum) on 16 vCPUs (AMD EPYC), summing to 11 min.", "r²SCAN single point, 2 runs (8 atoms, spin-polarised): 96 s (2,448 k-points) and 1.9 min (2,400 k-points) on 4 vCPUs (AMD EPYC).", "Together these used 7.0 vCPU-hours.", "These runs were for 5 cuts of its faces together."]}}